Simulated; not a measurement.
{"formula": "TiNiSb", "space_group": "F-43m", "property": "altermagnetism and spin splitting", "method": {"name": "r²SCAN", "program": "dft", "known_error": "Its classing of a given order agreed with a second analysis for all 137 antiferromagnets in our tests, so it is as sure as the calculated order and structure."}, "notes": ["In the calculated order, spins are opposed in half of the Ti–Ti pairs at 4.18 Å and in all at 5.92 Å. The real crystal's pattern can be another.", "The values leave out spin–orbit coupling."], "caution": "The crystal's structure or ground state is in some doubt; see the notes after the results.", "values": {"is_altermagnet": false, "largest_spin_moment_within_a_sphere_μB": 0.46}, "structure": {"cell": {"a": 5.917}, "sites": [["Ti", "4a", 0, 0, 0], ["Ni", "4c", 0.25, 0.25, 0.25], ["Sb", "4b", 0.5, 0.5, 0.5]], "relaxed_in": "r²SCAN", "starting_structure": "a measured one from the Crystallography Open Database"}, "ground_state": {"method": "r²SCAN", "program": "dft", "energy_above_hull_meV_per_atom": 52, "magnetic_order": "antiferromagnetic"}, "notes_on_the_results": {"notes": ["It isn't an altermagnet, since a translation takes one spin's atoms to the other's, which makes the two spins' bands the same at every k-point. None of the orders that were searched is one.", "The remaining notes are on the crystal's structure and ground state.", "Learned potentials relaxed some other structures of this formula and put them higher, and DFT didn't calculate them, so one may still be lower.", "DFT often gives a metal weak moments that the real one lacks, so this one's may not be real."]}}